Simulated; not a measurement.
{"formula": "Y2Ni2Sb", "space_group": "P4/mbm", "property": "plasma frequency and Fermi velocity", "method": {"name": "r²SCAN", "program": "The DFT code and BoltzTraP2 26.3.1", "known_error": "In our tests on 28 metals, its plasma frequencies missed the measured ones by 13% in the median and were mostly too high, most of all in the magnets Fe and FeSn, at 1.7 and 2.6 times the measured."}, "notes": ["BoltzTraP2 interpolated the bands from 270 irreducible k-points. The sums over the Fermi surface are at 300 K, without spin–orbit coupling. The plasma frequency is Drude's, unscreened. All electrons are taken to have one mean free path λ, which isn't calculated. Correlations that make electrons heavier are left out."], "structure": {"cell": {"a": 7.082, "c": 3.952}, "sites": [["Y", "4g", 0.1769, 0.6769, 0], ["Ni", "4h", 0.3806, 0.8806, 0.5], ["Sb", "2b", 0, 0, 0.5]], "relaxed_in": "r²SCAN", "starting_structure": "a calculated one from the Alexandria database"}, "values": {"plasma_frequency_eV": 3.17, "rms_fermi_velocity_1e5_m_per_s": 3.51, "resistivity_times_mean_free_path_1e-16_ohm_m2": 18.5, "lowest_plasma_frequency_eV": 2.59, "highest_plasma_frequency_eV": 4.1, "resistivity_times_mean_free_path_along_best_axis_1e-16_ohm_m2": 12.6, "resistivity_times_mean_free_path_along_worst_axis_1e-16_ohm_m2": 24.2}, "ground_state": {"method": "r²SCAN", "program": "dft", "energy_above_hull_meV_per_atom": 141, "magnetic_order": "none"}, "notes_on_the_results": {"notes": ["The plasma frequency is 2.59 eV in the ab plane and 4.10 along c, with a root mean square of 3.17. On their own k-mesh, these sums have 0.62 states per eV and atom at the Fermi level.", "The resistivity times λ is 24.2 × 10⁻¹⁶ Ω m² in the ab plane and 12.6 along c, with a harmonic mean of 18.5."]}, "run_times": {"this_property": ["r²SCAN single point with band energies (10 atoms, 216 k-points, bands at 54 k-points): 18 s on 4 vCPUs (AMD EPYC).", "r²SCAN single point with band energies, 4 runs (10 atoms, 216 k-points): from 11 s (bands at 120 k-points) to 28 s (bands at 320 k-points) on 16 vCPUs (AMD EPYC), summing to 76 s.", "BoltzTraP2, band interpolation and Boltzmann transport, 3 runs (10 atoms, 10 bands): from 3 s (54 irreducible k-points) to 5 s (270 irreducible k-points) on 4 vCPUs (Intel Xeon), summing to 11 s.", "Together these used 22 vCPU-minutes."]}}